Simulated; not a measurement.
{"step": "NH3* + F* → NH2* + HF*", "covered_by": "F*, 8 in the cell, or 7.1 a nm²", "face": "Mo(110)", "about": "Part of a network of reactions for the thermal atomic layer deposition of Mo on itself. The slab was cut from the crystal at rev-vdW-DF2's lattice (a = 3.149 Å), and is 6.7 Å thick, with its lowest 50% of atoms held. In rev-vdW-DF2's tests of this slab with Cl, CO and an adatom, a finer k-mesh than the energies' moved an energy of adsorption by up to 0.03 eV (1.5%), a wider cell (where the site was the same) by 0.02 eV (0.8%), and more held layers by 0.02 eV (0.9%), where the percentages are of those energies' mean size. ", "method": "Plane-wave PAW DFT in our DFT code. rev-vdW-DF2 made the structures and vibrations, from starts that learned potentials proposed, and r²SCAN+rVV10, optB88-vdW and RPBE are single points on those structures. optB88-vdW is close kin to rev-vdW-DF2, so their agreement shows little. RPBE has no dispersion, so it binds large fragments too weakly, to the slab and to each other. A star marks what is adsorbed. Energies are electronic, with no zero-point energy unless they say so. PET-MAD ran with D3 dispersion. The slab is Mo64, with its lowest 32 atoms held, in a cell of 1.12 nm² by 22.5 Å, with a dipole correction. Its k-mesh is 2×2 shifted for structures and 3×3 for energies, which are extrapolated from a Gaussian smearing of 0.2 eV. Each energy had a search for lower electronic states. rev-vdW-DF2's also tested for a magnet, and the other methods have spin only where it found one. In a bond or a structure the slab's atoms are marked (s) and the layer's (l), and z is from the slab's highest atom under the layer alone. Atoms count as bonded within 1.22 times the sum of their covalent radii plus 0.1 Å, and hollows of different stacking aren't told apart. Wavenumbers are with the slab held still, so by the reduced mass the stretch of a bond to one of its atoms is too low, by up to about half where that atom is much the lighter. The layer is held still too, so the stretch of a heavy atom's bond to one of its light atoms can be several times too low. The layer's copies are spectators, and whatever the equation names is added to them. Every structure has that same count, which stay whole on the slab but are arranged anew, and its energy is taken against the layer alone, as its own search arranged it, which needn't be the lowest way. What is added can squeeze the spectators into the rest of a small cell, which can cost more than on a wide face at this coverage. Only a metal atom that is added, bare or in a complex, may bond to spectators, and not if one of its ligands is their like. Any other bond to one counts as another species, and so as another step. Whether such a layer would form, or last at a process's temperature, isn't tested here. Each reactant and product is at its lowest found, in a cell of its own with the whole layer.", "the_layer_alone_in_rev-vdW-DF2": {"copies_by_their_bonds": {"F to 2 Mo": 8}}, "search": "The learned potential PET-MAD began 18 scans and 40 guesses with the bonds half made, tried tops in 64 further arrangements of the spectators, and refined the lowest. DFT tried 2 of its lowest paths, and a lower one may exist. Moves between sites, of the spectators too, are taken to be faster than the step.", "known_errors": ["Against 15 barriers of small molecules on Ru, Rh, Ir and NiAl, derived from measurements (three are those of functionals that match molecular beams, one of them RPBE), the mean absolute error was 0.41 eV (46% of the mean size) in rev-vdW-DF2, 0.50 (55%) in r²SCAN+rVV10, 0.35 (39%) in optB88-vdW and 0.16 (18%) in RPBE. On average rev-vdW-DF2 put the 7 from the gas 0.56 eV (77%) too low, the 5 splittings on the surface 0.29 eV (31%) too low and the 3 recombinations 0.28 eV (22%) too high. In rev-vdW-DF2, 29 differences between them of over 0.2 eV (0.87 on average) were 58% off, and 86% had the right sign. So rev-vdW-DF2 missed our pass mark (0.2 eV and 25%, with differences under 50% off and 85% right in sign). RPBE met it. Trends between faces are barely tested. No measured case had a halogen, a precursor or a large ligand, or was on Mo or a silicide.", "That check is of clean faces. Among spectators only two values were checked, water's binding among O on Ru and CO's barrier to burning among O on Rh (with 0.44 of a layer, against the measured 0.5), and the mean absolute error was 0.18 eV (20% of the mean size) in rev-vdW-DF2, 0.33 (37%) in r²SCAN+rVV10, 0.18 (21%) in optB88-vdW and 0.27 (30%) in RPBE. These are too few for a pass.", "A lower arrangement may exist. A fragment that is no step's reactant has seldom had such a start.", "Of 161 random states and tops on covered faces, a search twice as long from another seed found one lower by over 0.1 eV for 29 (18%), by 1.12 eV at most, and only a higher one for 25. It found one for 1 of the 2 that had none.", "In 14 random cases with no spin in the narrower cells, VASP's r²SCAN+rVV10 gave the saddles' heights over their two ends within 0.008 eV of this program's on average (1.0% of their mean size), and 0.04 eV at worst."], "outcome": "The top is a saddle that was converged on DFT's forces, with a negative curvature along its mode. DFT relaxations from its two sides gave the structures before and after it. Those could stop at 0.05 eV/Å, so either may be a shelf and no true minimum.", "top_above_the_reactants_eV": {"covered": {"rev-vdW-DF2": 0.95, "r²SCAN+rVV10": 0.94, "optB88-vdW": 1.03, "RPBE": 0.99, "range": "0.09 eV, 9% of their mean size (0.09 eV without RPBE)"}, "clean": {"rev-vdW-DF2": 0.96, "r²SCAN+rVV10": 1.06, "optB88-vdW": 1.02, "RPBE": 0.96}}, "top_above_the_products_eV": {"covered": {"rev-vdW-DF2": 0.19, "r²SCAN+rVV10": 0.16, "optB88-vdW": 0.18, "RPBE": 0.16, "range": "0.03 eV, 17% of their mean size (0.03 eV without RPBE)"}, "clean": {"rev-vdW-DF2": 0.11, "r²SCAN+rVV10": 0.09, "optB88-vdW": 0.1, "RPBE": 0.15}}, "reaction_energy_eV": {"covered": {"rev-vdW-DF2": 0.75, "r²SCAN+rVV10": 0.79, "optB88-vdW": 0.84, "RPBE": 0.83, "range": "0.09 eV, 11% of their mean size (0.09 eV without RPBE)", "signs": "agree"}, "clean": {"rev-vdW-DF2": 0.85, "r²SCAN+rVV10": 0.97, "optB88-vdW": 0.91, "RPBE": 0.81}}, "rise_of_the_top_from_the_clean_face_eV": {"rev-vdW-DF2": 0.31, "r²SCAN+rVV10": 0.07, "optB88-vdW": 0.33, "RPBE": 0.56, "range": "0.49 eV, 154% of their mean size (0.26 eV without RPBE)", "signs": "agree"}, "rates": {"about": "By transition-state theory, at kT/h over the highest in free energy of the top and the two sides, with no tunnelling, diffusion or count of equivalent paths. Where two fragments meet, a constant is per site, and is to be multiplied by both coverages. The adsorbate's atoms vibrate harmonically on a rigid slab, with imaginary modes and those under 50 cm⁻¹ raised to that, which understates the entropy of what is loosely bound. They leave out the layer's own vibrations and the entropy of its arrangements.", "°C": [200, 300, 400], "forward": {"rev-vdW-DF2_zero_point_change_to_the_top_eV": -0.1, "rev-vdW-DF2_prefactor_over_the_top_at_300_°C_per_s": "7.4e+12", "log10_rate_constant_per_s": {"rev-vdW-DF2": [3.9, 5.5, 6.6], "r²SCAN+rVV10": [3.9, 5.5, 6.7], "optB88-vdW": [3.0, 4.8, 6.0], "RPBE": [3.4, 5.1, 6.3], "range": [0.9, 0.7, 0.7], "range_without_RPBE": [0.9, 0.7, 0.7]}}, "backward": {"rev-vdW-DF2_zero_point_change_to_the_top_eV": -0.06, "rev-vdW-DF2_prefactor_over_the_top_at_300_°C_per_s": "2.8e+13", "log10_rate_constant_per_s": {"rev-vdW-DF2": [11.9, 12.3, 12.5], "r²SCAN+rVV10": [12.3, 12.6, 12.8], "optB88-vdW": [12.0, 12.4, 12.6], "RPBE": [12.2, 12.5, 12.7], "range": [0.4, 0.3, 0.3], "range_without_RPBE": [0.4, 0.3, 0.3]}}}, "in_rev-vdW-DF2": {"apart": {"NH3*": "N to 1 Mo", "F*": "F to 2 Mo", "HF*": "F to 1 Mo", "NH2*": "N to 2 Mo"}, "along_the_path": {"before": {"eV_against_the_top_on_the_structures_mesh": -1.06, "parting_N1–H2_Å": 1.03, "forming_H2–F5_Å": 1.87, "bonded": "N to 1 Mo; F to 1 Mo"}, "top": {"eV_against_the_top_on_the_structures_mesh": 0.0, "parting_N1–H2_Å": 2.07, "forming_H2–F5_Å": 0.96, "bonded": "N to 2 Mo; F to 1 Mo"}, "after": {"eV_against_the_top_on_the_structures_mesh": -0.06, "parting_N1–H2_Å": 2.82, "forming_H2–F5_Å": 0.97, "bonded": "N to 2 Mo; F to 1 Mo"}}, "at_the_top": {"bonds_to_the_slab_Å": {"N1–Mo(s)": [2.18, 2.24], "F5–Mo(s)": [2.44]}, "own_bonds_Å": {"N1–H3": 1.03, "N1–H4": 1.03, "H2–F5": 0.96}, "bader_charge_e": -0.51, "bader_charges_e": {"N1": -1.21, "H2": 0.67, "H3": 0.37, "H4": 0.39, "F5": -0.73}, "work_function_eV": {"the_layer_alone": 5.54, "with_it": 4.95}, "wavenumbers_cm-1": "144i 115 156 191 225 311 482 590 670 767 852 1523 3278 3319 3388", "to_the_nearest_spectators_Å": ["H4–F(l) 2.19", "F5–F(l) 2.83", "N1–F(l) 2.96"], "structure_Å": "N1 0.00 0.00 1.80; H2 1.50 -1.33 2.29; H3 0.75 0.44 2.34; H4 -0.79 -0.12 2.44; F5 2.46 -1.40 2.38; Mo(s) 0.12 -1.20 -0.01; Mo(s) -0.71 1.36 0.16; Mo(s) 2.82 -1.32 -0.03; F(l) -2.75 0.23 1.52; F(l) 3.16 1.22 1.57; F(l) -1.18 2.71 1.72"}}, "doubts": ["Some of these results are doubtful; see the notes after them."], "notes_on_the_results": {"doubts": ["In rev-vdW-DF2 1 of 5 starts of HF* didn't stay as they were. The lowest of those bonded to a spectator, or changed or pushed off one, 0.15 eV below the given state, which may be short-lived."]}, "run_times": ["a search for a fragment's layers with the learned potential PET-MAD (90 atoms): 5,253 s on 16 vCPUs (AMD EPYC).", "anneals by molecular dynamics, and relaxations with a learned potential, and not DFT (72 atoms): 98 s on one shared H100.", "relaxations with a learned potential, and not DFT (72 atoms): 1 s on one shared H100.", "rev-vdW-DF2 relaxation of a slab in our DFT code, 5 runs (72 atoms): 40 to 129 s each on 16 vCPUs (AMD EPYC, Intel Xeon).", "rev-vdW-DF2 single point on a slab in our DFT code, with a search for lower electronic states, 3 runs (72 to 77 atoms): 21 to 531 s each on 16 vCPUs (AMD EPYC, Intel Xeon).", "a search for a fragment's poses with the learned potential PET-MAD (68 atoms): 48 s on 16 vCPUs (AMD EPYC).", "a search for a step's saddles with the learned potential PET-MAD, 2 runs (69 to 77 atoms): 737 to 1,131 s each on 16 vCPUs (AMD EPYC, Intel Xeon).", "a search for a fragment's poses among spectators with the learned potential PET-MAD (76 atoms): 213 s on 16 vCPUs (AMD EPYC).", "rev-vdW-DF2 search for a saddle and its ends in our DFT code, with the learned potential PET-MAD choosing the steps (77 atoms): 857 s on 16 vCPUs (AMD EPYC).", "r²SCAN+rVV10 single point on a slab in our DFT code, with a search for lower electronic states, 2 runs (72 to 77 atoms): 111 to 421 s each on 16 vCPUs (AMD EPYC, Intel Xeon).", "optB88-vdW single point on a slab in our DFT code, with a search for lower electronic states, 2 runs (72 to 77 atoms): 48 to 91 s each on 16 vCPUs (AMD EPYC, Intel Xeon).", "RPBE single point on a slab in our DFT code, with a search for lower electronic states, 2 runs (72 to 77 atoms): 32 to 111 s each on 16 vCPUs (AMD EPYC, Intel Xeon).", "rev-vdW-DF2 force constants of an adsorbate by finite differences in our DFT code (77 atoms): 897 s on 16 vCPUs (Intel Xeon)."]}